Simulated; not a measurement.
{"formula": "C4H8CuN4O8", "space_group": "C2/c", "property": "altermagnetism and spin splitting", "method": {"name": "r²SCAN+rVV10", "program": "dft", "known_error": "Its classing of a given order agreed with a second analysis for all 137 antiferromagnets in our tests, and r²SCAN overstated the largest splitting by 40% in the one metal that we set against photoemission (Yang et al., arXiv:2405.12575)."}, "notes": ["These values belong to the calculated collinear order, which may well not be the real one, and another order would have others.", "The remaining notes are on the crystal's structure and ground state.", "Without a U, the gap in r²SCAN+rVV10 of a compound with moments on an open d shell can be several times too narrow.", "r²SCAN+rVV10 can choose the wrong magnetic order, or give one to a crystal that really has none."], "caution": "Some of these results are doubtful; see the notes after them.", "values": {"is_altermagnet": true, "largest_spin_moment_within_a_sphere_μB": 0.7, "wave_type": "d", "mean_splitting_in_the_top_1_eV_of_filled_states_eV": 0.012, "mean_splitting_in_the_bottom_1_eV_of_empty_states_eV": 0.005, "largest_splitting_in_those_filled_states_eV": 0.065, "is_clearly_below_other_sorts_of_order": false, "best_other_order_less_best_altermagnet_meV_per_magnetic_atom": 0.0}, "structure": {"cell": {"a": 11.714, "b": 11.385, "c": 7.411, "beta": 112.22}, "sites": [["Cu", "4c", 0.25, 0.25, 0], ["C", "4e", 0, 0.0297, 0.25], ["C", "4e", 0, 0.7945, 0.25], ["C", "8f", 0.1005, 0.0333, 0.8718], ["O", "8f", 0.1307, 0.2352, 0.5043], ["O", "8f", 0.1329, 0.4165, 0.415], ["O", "8f", 0.1394, 0.3641, 0.0621], ["O", "8f", 0.1977, 0.3734, 0.7218], ["N", "8f", 0.101, 0.1509, 0.8678], ["N", "8f", 0.1537, 0.3393, 0.5477], ["H", "4e", 0, 0.1246, 0.25], ["H", "4e", 0, 0.6998, 0.25], ["H", "8f", 0.1393, 0.4452, 0.0145], ["H", "8f", 0.1395, 0.3709, 0.1948], ["H", "8f", 0.1819, 0.0094, 0.4737]], "relaxed_in": "r²SCAN+rVV10", "starting_structure": "a measured one from the Crystallography Open Database"}, "ground_state": {"method": "r²SCAN+rVV10", "program": "dft", "energy_above_hull_meV_per_atom": 460, "magnetic_order": "antiferromagnetic"}, "notes_on_the_results": {"notes": ["In the calculated order, spins are opposed in all of the Cu–Cu pairs at 5.62 Å and in all at 6.79 Å. The real crystal's pattern can be another.", "It is an altermagnet, of d-wave type. No translation or inversion takes one spin's atoms to the other's, but a twofold rotation does. So the two spins' bands are split, with a sign that changes across two surfaces through Γ. Of the orders that were searched, the best that isn't an altermagnet lies within 0.5 meV per Cu of it, which is too close to rank. That compares the best order of each sort on the structure and k-points of the search's rougher runs, and so leaves out what each gains by relaxing. An order that alternates from cell to cell is no altermagnet. For each of the 5 distinct ways to double the cell, the one that is most like this order was also run, with no atom moved from this order's own relaxed structure. The lowest of those, which alternates across the (010) planes, lies within 0.5 meV per Cu of it, which is too close to rank. The energy that is given for the best other order counts the lowest of the doubled cells too.", "The splittings leave out spin–orbit coupling, and are between each band and the same band of the other spin at its k-point. A mean splitting is over a mesh of 251 k-points that is skewed to keep off the planes where symmetry allows no splitting. The largest splitting found in the top 1 eV of the filled states is 0.065 eV, between −0.86 and −0.79 eV from the valence top, at a point near k = (0.33, 0.5, −0.2). Bands are paired in order of energy, which understates a splitting where they cross. Here k is in the reciprocal axes of the conventional cell.", "The remaining notes are on the crystal's structure and ground state.", "Its volume ends 6% smaller than in the measured structure from which it began. The calculation leaves out thermal and zero-point expansion."]}, "run_times": {"this_property": ["r²SCAN+rVV10 single point with band energies (50 atoms, 96 k-points, bands at 125 k-points, spin-polarised): 92 s on 16 vCPUs (AMD EPYC).", "r²SCAN+rVV10 single point, 6 runs (spin-polarised): from 32 s (50 atoms, 4×4×4 k-mesh) to 91 s (100 atoms, 32 k-points) on 16 vCPUs (AMD EPYC), summing to 5.8 min.", "Together these used 2.0 vCPU-hours."]}}